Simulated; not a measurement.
{"formula": "TiV2", "space_group": "P6_3/mmc", "property": "Bader charges", "method": {"name": "r²SCAN, with Bader's analysis of the density", "program": "our DFT code", "known_error": "In our tests on over 100 crystals, our DFT code's and VASP's mean charges of an element differed by 0.01 e in the median, and by about 0.3 e at most, in perchlorates, where our DFT code's match a calculation with all the electrons."}, "notes": ["Sites are numbered by element in the order of the structure's list, and are given only where an element's atoms differ by 0.05 e or more.", "A Bader charge is not an oxidation state: in a salt it's usually smaller, and in an alloy it also counts how the atoms share the space.", "Our own script averages the atoms' charges, and gives any maximum of the density on a bond between two like atoms of a non-metal or metalloid to those atoms.", "Electrons between the atoms, as in an electride, count as an atom's unless the density has a maximum there.", "The remaining notes are on the crystal's structure and ground state.", "r²SCAN can give a metal moments that are too large, or that the real one lacks, and can choose the wrong order."], "caution": "The crystal's structure or ground state is in some doubt; see the notes after the results.", "structure": {"cell": {"a": 5.122, "c": 7.87}, "sites": [["Ti", "4f", "1/3", "2/3", 0.0638], ["V", "2a", 0, 0, 0], ["V", "6h", 0.8279, 0.6558, 0.25]], "relaxed_in": "r²SCAN", "starting_structure": "a calculated one from the Open Quantum Materials Database"}, "values": {"mean_charges_e": {"Ti": 1.08, "V": -0.54}, "charges_of_unlike_sites_e": {"V1": -0.59, "V2": -0.52}, "mean_basin_volumes_Å3": {"Ti": 12.0, "V": 16.3}}, "ground_state": {"method": "r²SCAN", "program": "our DFT code", "energy_above_hull_meV_per_atom": 95, "magnetic_order": "ferromagnetic"}, "notes_on_the_results": {"notes": ["The remaining notes are on the crystal's structure and ground state.", "The crystal lies 95 meV per atom above another structure of this formula, one from Alexandria in space group I4/mmm."]}, "run_times": {"this_property": ["Our DFT code, r²SCAN single point with Bader charges (12 atoms, 700 k-points, spin-polarised): 63 s on 16 vCPUs (Intel Xeon)."]}}